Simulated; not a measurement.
{"formula": "LiCeO2", "space_group": "P2_1/c", "property": "band gap", "method": {"name": "HSE06, without phonons or spin–orbit coupling", "program": "dft", "known_error": "We have no test on such magnets, and in our tests on 44 magnetic insulators of 3d metals HSE06 missed the measured gap by 0.7 eV on average."}, "notes": ["The least direct gap is taken within one spin.", "Coordinates of k are in the reciprocal axes of the conventional cell.", "The remaining notes are on the crystal's structure and ground state.", "r²SCAN+U can choose the wrong magnetic order, or give one to a crystal that really has none."], "caution": "The crystal's structure or ground state is in some doubt; see the notes after the results.", "structure": {"cell": {"a": 5.815, "b": 6.126, "c": 5.837, "beta": 102.11}, "sites": [["Li", "4e", 0.1671, 0.1404, 0.1897], ["Ce", "4e", 0.2969, 0.5714, 0.1942], ["O", "4e", 0.0725, 0.6316, 0.7996], ["O", "4e", 0.4095, 0.2409, 0.9853]], "relaxed_in": "r²SCAN+U (U = 1 eV on Ce)", "starting_structure": "a calculated one from the Materials Project"}, "values": {"band_gap_eV": 2.88, "gap_type": "indirect, but nearly direct", "valence_top_at": "Γ", "conduction_bottom_at": "zone-boundary point k = (0.5, 0, 0)", "least_direct_gap_eV": 2.91, "least_direct_gap_at": "zone-boundary point k = (0.5, 0, 0)", "sizes_of_the_largest_moments_within_atomic_spheres_μB": {"Ce": 0.93}}, "ground_state": {"method": "r²SCAN+U", "program": "dft", "energy_above_hull_meV_per_atom": 12, "band_gap_eV": 1.39, "magnetic_order": "ferromagnetic", "kind_of_order_is_decided_in_this_method": false}, "notes_on_the_results": {"notes": ["Both edges belong to the majority spin.", "The remaining notes are on the crystal's structure and ground state.", "The magnetic order is undecided, since the lowest states are too close to rank with confidence.", "The gap depends on the order: in r²SCAN+U and on the same k-points, another state, with opposed spins and no net moment, has a gap that is 0.12 eV wider."]}, "run_times": {"this_property": ["HSE06 single point with band energies (16 atoms, 40 k-points, bands at 6 k-points, spin-polarised): 6.1 min on 16 vCPUs (AMD EPYC)."]}}